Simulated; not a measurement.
{"formula": "BaAg2ZrS4", "space_group": "I222", "property": "Seebeck coefficient against doping and temperature", "of": {"carriers": "electrons"}, "method": {"name": "Boltzmann equation at a constant relaxation time, on HSE06's bands with spin–orbit coupling, as our own script fitted them to its levels and r²SCAN's", "program": "The DFT code and BoltzTraP2 26.3.1", "known_error": "In our only tests with gaps over 1 eV in r²SCAN, on three oxides and TiCoSb, whose gaps reach 2.2 eV, it fell short of all 14 measured coefficients, typically by a third."}, "notes": ["BoltzTraP2 interpolated the bands from 152 k-points that symmetry leaves distinct, and misses further points near the edges by about 1 meV.", "Each mass is that of one parabolic band with as many electrons and the same conductivity or Seebeck coefficient.", "The values without an axis are for grains of all orientations side by side.", "While one sign of carrier conducts, the coefficient depends on how the relaxation time changes with energy, and not on its length. The second set of values has scattering in proportion to the density of states, which in doped crystals missed measurements by more, nearly always falling short, and sometimes had the wrong sign.", "The highest power factor is sought among the dopings of 10¹⁷ to 10²¹ per cm³ that give the coefficient the carriers' own sign, and leave the Fermi level within 0.5 eV of the gap.", "Doping only moves the Fermi level in the static crystal's bands, which is crude at 10²¹ per cm³. Phonon drag and polarons are left out, and whether the crystal can be so doped or so heated isn't calculated.", "The remaining notes are on the crystal's structure and ground state.", "r²SCAN+rVV10 puts Cu's and Ag's filled d levels too high, so such a compound's gap is typically 0.6 to 1.1 eV too narrow, and can close."], "caution": "Some of these results are doubtful; see the notes after them.", "structure": {"cell": {"a": 6.613, "b": 7.245, "c": 8.259}, "sites": [["Ag", "4i", 0, 0, 0.3257], ["Ba", "2b", 0.5, 0, 0], ["Zr", "2d", 0, 0.5, 0], ["S", "8k", 0.1997, 0.3009, 0.1729]], "relaxed_in": "r²SCAN+rVV10", "starting_structure": "a calculated one from the Alexandria database"}, "values": {"net_doping_per_cm3": [1e+18, 1e+19, 1e+20, 1e+21], "seebeck_coefficient_microvolt_per_K": {"300 K": [-510, -314, -138, -46], "600 K": [-612, -414, -226, -90], "900 K": [-681, -483, -290, -127]}, "seebeck_coefficient_with_scattering_by_density_of_states_microvolt_per_K": {"300 K": [-452, -258, -90, 20], "600 K": [-542, -344, -155, 0], "900 K": [-600, -402, -208, -35]}, "seebeck_coefficient_by_axis_microvolt_per_K": {"a": {"300 K": [-510, -314, -137, -32], "600 K": [-604, -407, -216, -68], "900 K": [-665, -467, -273, -105]}, "b": {"300 K": [-509, -313, -137, -41], "600 K": [-607, -409, -220, -77], "900 K": [-670, -473, -279, -112]}, "c": {"300 K": [-511, -315, -140, -64], "600 K": [-624, -427, -241, -117], "900 K": [-703, -505, -313, -152]}}, "conductivity_over_relaxation_time_1e18_per_ohm_m_s": {"300 K": [0.039, 0.39, 3.6, 24], "600 K": [0.032, 0.32, 3.1, 21], "900 K": [0.024, 0.24, 2.3, 17]}, "conductivity_over_relaxation_time_by_axis_1e18_per_ohm_m_s": {"a": {"300 K": [0.054, 0.54, 5.1, 30], "600 K": [0.044, 0.44, 4.1, 25], "900 K": [0.032, 0.31, 3.0, 20]}, "b": {"300 K": [0.023, 0.23, 2.1, 13], "600 K": [0.019, 0.18, 1.7, 11], "900 K": [0.013, 0.13, 1.3, 8.7]}, "c": {"300 K": [0.04, 0.39, 3.7, 29], "600 K": [0.035, 0.34, 3.3, 26], "900 K": [0.028, 0.28, 2.7, 23]}}, "undoped_seebeck_coefficient_microvolt_per_K": {"900 K": 387}, "undoped_seebeck_coefficient_with_scattering_by_density_of_states_microvolt_per_K": {"900 K": 825}, "undoped_seebeck_coefficient_by_axis_microvolt_per_K": {"a": {"900 K": 218}, "b": {"900 K": 578}, "c": {"900 K": 403}}, "undoped_conductivity_over_relaxation_time_1e18_per_ohm_m_s": {"900 K": 0.00028}, "undoped_conductivity_over_relaxation_time_by_axis_1e18_per_ohm_m_s": {"a": {"900 K": 0.00029}, "b": {"900 K": 0.00022}, "c": {"900 K": 0.00034}}, "undoped_carriers_of_each_sign_per_cm3": {"900 K": 3300000000000000.0}, "fermi_level_above_the_conduction_band_bottom_eV": {"300 K": [-0.09, -0.03, 0.06, 0.24], "600 K": [-0.24, -0.12, 0.01, 0.2], "900 K": [-0.43, -0.25, -0.06, 0.16]}, "conductivity_mass_in_electron_masses": {"300 K": [0.73, 0.73, 0.77, 1.2], "600 K": [0.87, 0.87, 0.92, 1.4], "900 K": [1.2, 1.2, 1.2, 1.7]}, "seebeck_mass_in_electron_masses": {"300 K": [1.1, 1.1, 1.2, 1.6], "600 K": [1.3, 1.3, 1.3, 1.6], "900 K": [1.4, 1.4, 1.5, 1.6]}, "highest_power_factor_over_relaxation_time_1e10_W_per_m_K2_s": {"300 K": 7.0, "600 K": 19, "900 K": 29}, "doping_at_that_power_factor_per_cm3": {"300 K": 1e+20, "600 K": 4e+20, "900 K": 6e+20}, "seebeck_coefficient_at_that_power_factor_microvolt_per_K": {"300 K": -133, "600 K": -138, "900 K": -160}, "gap_of_these_bands_eV": 1.59}, "ground_state": {"method": "r²SCAN+rVV10", "program": "dft", "energy_above_hull_meV_per_atom": 71, "magnetic_order": "none"}, "notes_on_the_results": {"notes": ["The bands are r²SCAN's, corrected by a fit to HSE06's own levels at 44 k-points. Near the edges the fit misses a point that is left out of it by about 3 meV, on average.", "The bands have a gap of 1.59 eV, against a gap of 1.10 eV in r²SCAN with spin–orbit coupling.", "Within 0.3 eV of their bottom, the conduction bands have minima at a point near k = (0.65, 0.01, 0) (2 valleys), at Γ (one valley, 0.20 eV higher) and at the zone-boundary point k = (0, 0, 1) (one valley, 0.26 eV higher). Here k is in the reciprocal axes of the conventional cell. Valleys with a barrier of under 15 meV between them count as one.", "The undoped values hang on the gap, and the coefficient above all on the assumption that electrons and holes have the same relaxation time. At 900 K they hold only for a perfect crystal, since a real one's defects can outnumber so few carriers. At 900 K the coefficient can be tens of μV/K off, since the sums count no state over 18 kT from the Fermi level. At 300 and 600 K the gap is too wide for the sums to give them."]}, "run_times": {"this_property": ["r²SCAN single point, 2 runs (8 atoms): 8 s (4×4×4 k-mesh) and 13 s (192 k-points) on 4 vCPUs (AMD EPYC).", "r²SCAN single point with band energies, 3 runs (8 atoms, 4×4×4 k-mesh): from 10 s (bands at 12 k-points) to 18 s (bands at 70 k-points) on 4 vCPUs (AMD EPYC), summing to 43 s.", "r²SCAN+SOC single point with band energies, 3 runs (8 atoms, 4×4×4 k-mesh): from 10 s (bands at 38 k-points) to 18 s (bands at 97 k-points) on 16 vCPUs (AMD EPYC), summing to 40 s.", "r²SCAN+SOC single point with band energies, 3 runs (8 atoms, 4×4×4 k-mesh): from 36 s to 56 s (both of those: bands at 8 k-points) on 4 vCPUs (Intel Xeon), summing to 2.3 min.", "Gaussian-process model of a hybrid's correction to the bands, 3 runs: 1 to 2 s each on 4 vCPUs (AMD EPYC), summing to 5 s.", "HSE06+SOC single point with band energies, 2 runs (8 atoms, 3×3×3 k-mesh, light settings): 84 s (bands at 20 k-points) and 3.5 min (bands at 16 k-points) on 16 vCPUs.", "BoltzTraP2, band interpolation and Boltzmann transport (8 atoms, 12 bands, 152 irreducible k-points): 6 s on 4 vCPUs (AMD EPYC).", "BoltzTraP2, band interpolation and search for valleys (8 atoms, 12 bands, 152 irreducible k-points): 4 s on 4 vCPUs (AMD EPYC).", "Together these used 1.7 vCPU-hours."]}}